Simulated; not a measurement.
{"formula": "Na4DyEr3Se8", "space_group": "R-3m", "property": "effective masses", "method": {"name": "r²SCAN+rVV10 without spin–orbit coupling or phonons, as the bare bands' conductivity masses, averaged over each edge's carriers at 300 K", "program": "Our DFT code and BoltzTraP2 26.3.1", "known_error": "We have no test with 4f electrons in the core, and in our tests against HSE06 with spin–orbit coupling, r²SCAN's mean masses were 8% off for the electrons of 12 semiconductors and 13% off for the holes of nine, which were mostly too light."}, "notes": ["A carrier's mass is the harmonic mean over directions.", "The distance to the next band is the least at one k-point, among the states within 0.1 eV of the edge.", "Real 4f levels, which are left out, can lie within the gap, and then take the place of a band edge.", "Spin–orbit coupling splits a degenerate valence top, and can make the holes' density-of-states mass lighter.", "The calculated cell is nearly 4 copies of a smaller one. That folds the bands, so the next band can be the same one, brought from another wavevector.", "The remaining notes are on the crystal's structure and ground state.", "Dy and Er are calculated as trivalent, with their 4f electrons held in the core, so those moments and levels are left out. Their PAW files are pslibrary's, regenerated with an added f projector that was set by agreement with VASP.", "The gap in r²SCAN+rVV10 is usually too narrow, but the 4f levels that are left out, above all Pr's and Tb's, can really lie inside a wide gap, and make the real one narrower still."], "structure": {"cell": {"a": 8.152, "c": 20.581}, "sites": [["Na", "3a", 0, 0, 0], ["Na", "9e", 0.5, 0, 0], ["Dy", "3b", 0, 0, 0.5], ["Er", "9d", 0.5, 0, 0.5], ["Se", "6c", 0, 0, 0.2435], ["Se", "18h", 0.1657, 0.8343, 0.0895]], "relaxed_in": "r²SCAN+rVV10", "starting_structure": "a calculated one from the Alexandria database"}, "values": {"electron_mass_mₑ": 0.51, "electron_masses_by_direction_mₑ": {"in the ab plane": 0.45, "along c": 0.69}, "electron_density_of_states_mass_mₑ": 1.2, "effective_density_of_conduction_states_at_300_K_per_cm3": 3.3e+19, "distance_to_the_next_conduction_band_eV": 0.0, "hole_mass_mₑ": 0.72, "hole_masses_by_direction_mₑ": {"in the ab plane": 0.52, "along c": 3.0}, "hole_density_of_states_mass_mₑ": 1.4, "effective_density_of_valence_states_at_300_K_per_cm3": 4.3e+19, "distance_to_the_next_valence_band_eV": 0.0}, "ground_state": {"method": "r²SCAN+rVV10", "program": "our DFT code", "energy_above_hull_meV_per_atom": 0, "magnetic_order_without_4f_moments": "none"}, "notes_on_the_results": {"notes": ["Two bands meet at the conduction bottom, to within 5 meV.", "Two bands meet at the valence top, to within 5 meV."]}, "run_times": {"this_property": ["Our DFT code, r²SCAN+rVV10 single point with band energies (16 atoms, 3×3×3 k-mesh, bands at 19 k-points): 24 s on 4 vCPUs (Intel Xeon).", "Our DFT code, r²SCAN+rVV10 single point with band energies, 5 runs (16 atoms, 3×3×3 k-mesh): from 19 s (bands at 114 k-points) to 33 s (bands at 320 k-points) on 16 vCPUs (Intel Xeon), summing to 2.2 min.", "BoltzTraP2, band interpolation and Boltzmann transport (16 atoms, 6 bands, 603 irreducible k-points): 9 s on 4 vCPUs (AMD EPYC).", "Together these used 37 vCPU-minutes."]}}